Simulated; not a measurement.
{"formula": "Ca2Ir3Si5", "space_group": "C2/c", "property": "plasma frequency and Fermi velocity", "method": {"name": "r²SCAN", "program": "The DFT code and BoltzTraP2 26.3.1", "known_error": "In our tests on 28 metals, its plasma frequencies missed the measured ones by 13% in the median and were mostly too high, most of all in the magnets Fe and FeSn, at 1.7 and 2.6 times the measured."}, "notes": ["BoltzTraP2 interpolated the bands from 1455 irreducible k-points. The sums over the Fermi surface are at 300 K, without spin–orbit coupling. The plasma frequency is Drude's, unscreened. All electrons are taken to have one mean free path λ, which isn't calculated. Correlations that make electrons heavier are left out."], "values": {"plasma_frequency_eV": 2.15, "rms_fermi_velocity_1e5_m_per_s": 3.83, "resistivity_times_mean_free_path_1e-16_ohm_m2": 43.5, "lowest_plasma_frequency_eV": 1.71, "highest_plasma_frequency_eV": 2.44, "resistivity_times_mean_free_path_along_best_axis_1e-16_ohm_m2": 33.9, "resistivity_times_mean_free_path_along_worst_axis_1e-16_ohm_m2": 67.6}, "structure": {"cell": {"a": 11.072, "b": 11.917, "c": 5.697, "beta": 118.36}, "sites": [["Ca", "8f", 0.2324, 0.1342, 0.2415], ["Ir", "4e", 0, 0.504, 0.25], ["Ir", "8f", 0.101, 0.1408, 0.6275], ["Si", "4e", 0, 0.0106, 0.25], ["Si", "4e", 0, 0.2747, 0.25], ["Si", "4e", 0, 0.7103, 0.25], ["Si", "8f", 0.1628, 0.3983, 0.1654]], "relaxed_in": "r²SCAN", "starting_structure": "a calculated one from the Alexandria database"}, "ground_state": {"method": "r²SCAN", "program": "dft", "energy_above_hull_meV_per_atom": 0, "magnetic_order": "none"}, "notes_on_the_results": {"notes": ["The plasma frequency is 2.44 eV at 20° from the normal to the ab plane, 2.23 at 20° from a and 1.71 along b, with a root mean square of 2.15. On their own k-mesh, these sums have 0.20 states per eV and atom at the Fermi level.", "The resistivity times λ is 33.9 × 10⁻¹⁶ Ω m² at 28° from [101], 40.6 at 11° from [10−1] and 67.6 along b, with a harmonic mean of 43.5."]}, "run_times": {"this_property": ["r²SCAN single point with band energies, 8 runs (20 atoms, 144 k-points): from 19 s (bands at 72 k-points) to 59 s (bands at 510 k-points) on 16 vCPUs (AMD EPYC), summing to 6.1 min.", "BoltzTraP2, band interpolation and Boltzmann transport, 4 runs (20 atoms, 6 bands): from 2 s (72 irreducible k-points) to 9 s (1,455 irreducible k-points) on 4 vCPUs, summing to 16 s.", "Together these used 98 vCPU-minutes."]}}